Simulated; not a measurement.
{"formula": "BaFeAsO", "space_group": "P4/nmm", "property": "lattice thermal conductivity", "of": {"temperature_K": 300}, "method": {"name": "harmonic phonons by finite displacements in r²SCAN", "program": "Our DFT code for the forces and phonopy 4.13 for the interpolation, with our own scripts for the force constants and sums", "known_error": "In our tests of r²SCAN, 11 of 136 crystals with a measured structure had an imaginary mode, and in 7 crystals whose lowest mode was at 20i to 73i cm⁻¹, VASP's lay within 9 cm⁻¹ of it."}, "notes": ["Its magnetic state has less symmetry than its space group, as has any distortion that comes with it, which can split modes, and where it makes two kinds of one named point, the softer is listed.", "The electrons are smeared by 0.15 eV, which weakens any anomaly that comes from the Fermi surface.", "The k-points can move a metal's low modes far: in our tests a denser mesh raised one by half in one metal, and made a large imaginary one real in another.", "The remaining notes are on the crystal's structure and ground state.", "In square sheets of Fe in tetrahedra, r²SCAN gives moments that are too large, and often a gap. Real crystals with such sheets are mostly metals, with smaller moments or, as in FeSe and LiFeAs, no magnetic order.", "r²SCAN can give a metal moments that are too large, or that the real one lacks, and can choose the wrong order."], "structure": {"origin_choice": 2, "cell": {"a": 4.178, "c": 10.328}, "sites": [["Ba", "2c", 0.25, 0.25, 0.3687], ["Fe", "2a", 0.75, 0.25, 0], ["As", "2c", 0.25, 0.25, 0.8785], ["O", "2b", 0.75, 0.25, 0.5]], "relaxed_in": "r²SCAN", "starting_structure": "a calculated one from the Open Quantum Materials Database"}, "values": {"conductivity_W_per_m_K": null}, "ground_state": {"method": "r²SCAN", "program": "our DFT code", "energy_above_hull_meV_per_atom": 289, "magnetic_order": "ferrimagnetic"}, "notes_on_the_results": {"notes": ["No conductivity was calculated, since the Boltzmann equation needs every phonon to be real.", "There are imaginary modes at 2 of the 6 wavevectors that were calculated. The lowest calculated mode is 29i cm⁻¹ at X. It has 89% of its kinetic energy on Ba and 11% on O, and moves the atoms mostly perpendicular to c. So in r²SCAN the crystal would distort at 0 K, but that functional can invent such a mode in a magnetic metal. In our test it gave a stable ferromagnet (hcp Co) a mode of about 250i cm⁻¹ in two codes, where PBEsol has a real one at 266 cm⁻¹. The interpolation between the waves goes down to 48i cm⁻¹, which may be its own error."]}, "run_times": {"this_property": ["Our DFT code, r²SCAN single point (8 atoms, 576 k-points, spin-polarised): 93 s on 4 vCPUs (Intel Xeon).", "Our DFT code, r²SCAN single point, 60 runs (spin-polarised): from 42 s (8 atoms, 1,536 k-points) to 7.1 min (16 atoms, 768 k-points) on 16 vCPUs, summing to 3.1 h.", "phonopy, phonon spectrum and thermal properties from given force constants (8 atoms): 2 s on 4 vCPUs (AMD EPYC).", "phonopy, phonon density of states from given force constants (8 atoms): 1 s on 4 vCPUs (AMD EPYC).", "Together these used 50 vCPU-hours."]}}